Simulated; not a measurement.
{"formula": "BaAgInTe3", "space_group": "P2_1/m", "property": "electric field gradients and quadrupole couplings", "method": {"name": "r²SCAN+rVV10", "program": "dft", "known_error": "In our tests on 74 crystals, 83 quadrupole couplings of various elements lay typically 10% from the measured ones, and within 25% four times in five, though small ones can be far off."}, "notes": ["The gradients are for atoms at rest. Vzz is the tensor's principal value of largest size. A coupling is the size of eQVzz/h, for the isotope's tabulated quadrupole moment Q (Stone, IAEA, INDC(NDS)-0833, 2021). A site's number counts its element's sites in the structure's order.", "Spin–orbit coupling is left out, which can move the gradients at and beside In and Te. In our tests it moved some heavy elements' by next to nothing, and Bi's in Bi₂Se₃ by over half.", "The remaining notes are on the crystal's structure and ground state.", "r²SCAN+rVV10 puts Cu's and Ag's filled d levels too high, so such a compound's gap is typically 0.6 to 1.1 eV too narrow, and can close."], "caution": "Some of these results are doubtful; see the notes after them.", "structure": {"cell": {"a": 9.03, "b": 4.52, "c": 9.804, "beta": 104.17}, "sites": [["Ag", "2e", 0.0662, 0.25, 0.078], ["Ba", "2e", 0.1908, 0.25, 0.7563], ["In", "2e", 0.6711, 0.25, 0.6454], ["Te", "2e", 0.1101, 0.25, 0.375], ["Te", "2e", 0.5578, 0.25, 0.3447], ["Te", "2e", 0.7441, 0.25, 0.9549]], "relaxed_in": "r²SCAN+rVV10", "starting_structure": "a calculated one from the Open Quantum Materials Database"}, "values": {"sites": {"Ag": {"Vzz_1e21_V_per_m2": 1.55, "asymmetry": 0.39}, "Ba": {"Vzz_1e21_V_per_m2": 3.38, "asymmetry": 0.09, "isotope": "137Ba", "quadrupole_coupling_size_MHz": 19.3, "highest_NQR_line_MHz": 9.66}, "In": {"Vzz_1e21_V_per_m2": -7.53, "asymmetry": 0.22, "Vzz_axis": "towards a neighbouring Te", "isotope": "115In", "quadrupole_coupling_size_MHz": 141, "highest_NQR_line_MHz": 23.3}, "Te1": {"Vzz_1e21_V_per_m2": 10.7, "asymmetry": 0.58}, "Te2": {"Vzz_1e21_V_per_m2": 15.8, "asymmetry": 0.6}, "Te3": {"Vzz_1e21_V_per_m2": 15.8, "asymmetry": 0.92}}}, "ground_state": {"method": "r²SCAN+rVV10", "program": "dft", "energy_above_hull_meV_per_atom": 63, "magnetic_order": "none"}, "notes_on_the_results": {"notes": ["By Löwdin's projections, In's p orbital along the axis of Vzz holds 0.61 electrons, and the two across it 0.57 each on average. These counts move charge from anions to cations, so they compare only between sites with like neighbours, and to about 0.03 electron. In our tests an imbalance of under 0.2 electron followed the gradient poorly.", "Where the asymmetry is near 1, Vzz's sign and axis say little."]}, "run_times": {"this_property": ["r²SCAN+rVV10 single point with electric field gradients (12 atoms, 100 k-points): 7 s on 16 vCPUs (AMD EPYC).", "r²SCAN+rVV10 single point (12 atoms, 100 k-points): 16 s on 16 vCPUs (Intel Xeon).", "Together these used 6.1 vCPU-minutes."]}}